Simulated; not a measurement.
{"formula": "Ti2Nb4C3P3", "space_group": "C2/c", "property": "orbital make-up of the electronic states", "method": {"name": "r²SCAN, with Löwdin's projections of the states", "program": "our DFT code", "known_error": "In our tests on 61 crystals, our DFT code and VASP agreed within 0.05 eV on a centre and 1 point on a share nine times in ten, but another choice of orbitals often changes a share by 10 to 60% of itself, and typically moves a centre by 0.1 eV, or by 0.3 for an early metal's d and 0.7 for a metal's p."}, "notes": ["Our DFT code projects the states on free atoms' orbitals, made orthogonal by Löwdin's method, and our own script averages over energy, so counts and shares are approximate.", "A shell's centre is the mean energy of the middle 80% of its filled states, over all its element's atoms, and its marks are the means around their 10% and 90% points. Its count includes its share of the bonds, so a formally empty shell has one too.", "Energies are from the Fermi level, and states are counted down to −17 eV. A shell may have gaps between its marks, so its centre is a mean and needn't be a level. Weight in a distant band can pull a mark far out, and the centre too.", "Densities of states are of both spins, and are converged to about 5%, except beside narrow peaks and in dips. Those at the Fermi level are averaged over about 0.1 eV, so beside a steep edge they take in its tail.", "The rest of the states lies in shells that aren't named, such as most elements' outer s, or in no orbital, as between the atoms. Most metals' empty p shells aren't projected on, so their neighbours' counts and shares take in part of that weight."], "structure": {"cell": {"a": 9.793, "b": 5.661, "c": 11.942, "beta": 105.85}, "sites": [["Ti", "8f", 0.0491, 0.0826, 0.8997], ["Nb", "8f", 0.1168, 0.415, 0.1007], ["Nb", "8f", 0.2173, 0.4171, 0.3994], ["C", "4c", 0.25, 0.25, 0], ["C", "8f", 0.0813, 0.2438, 0.5], ["P", "4e", 0, 0.5928, 0.25], ["P", "8f", 0.1619, 0.0787, 0.2499]], "relaxed_in": "r²SCAN", "starting_structure": "a calculated one from the Open Quantum Materials Database"}, "values": {"filled_shells": {"Ti 3d": {"electrons_per_atom": 2.9, "centre_eV": -3.09, "lower_mark_eV": null, "upper_mark_eV": -0.7}, "Nb 4d": {"electrons_per_atom": 4.1, "centre_eV": null, "lower_mark_eV": null, "upper_mark_eV": -1.0}, "C 2p": {"electrons_per_atom": 3.3, "centre_eV": -4.29, "lower_mark_eV": -5.9, "upper_mark_eV": -2.8}, "P 3p": {"electrons_per_atom": 3.7, "centre_eV": -3.98, "lower_mark_eV": -6.2, "upper_mark_eV": -1.6}}, "states_at_the_fermi_level_per_eV_per_atom": 0.25, "mean_states_per_eV_per_atom_in_ranges_from_the_fermi_level": {"−1.5 to 0 eV": 0.34, "−0.3 to 0 eV": 0.23, "0 to 0.3 eV": 0.29, "0 to 1.5 eV": 0.45}, "shares_at_the_fermi_level_percent": {"Nb 4d": 54, "Ti 3d": 30, "P 3p": 7, "C 2p": 5, "the rest": 4}, "states_at_the_fermi_level_per_eV_per_atom_of_its_element": {"Ti 3d": 0.45, "Nb 4d": 0.4, "C 2p": 0.048, "P 3p": 0.072}}, "ground_state": {"method": "r²SCAN", "program": "our DFT code", "energy_above_hull_meV_per_atom": 0, "magnetic_order": "none"}, "notes_on_the_results": {"notes": ["Part of Nb 4d lies far down, among the s bands, which pull its lower mark down to −9.2 eV, and can pull its centre too, which comes out at −3.80 eV, so neither is given as a value.", "Part of Ti 3d lies far down, among the s bands, which pull its lower mark down to −7.7 eV, so that isn't given as a value.", "Within 1.5 eV of the Fermi level the density of states, per eV and atom and averaged over about 0.1 eV, is highest (0.79) at the upper end of that range. Within 1.5 eV of the Fermi level it is lowest (0.16) at −0.45 eV."]}, "run_times": {"this_property": ["Our DFT code, r²SCAN single point with density of states (24 atoms, 192 k-points, 1,176-point k-mesh for the density of states): 85 s on 16 vCPUs (AMD EPYC)."]}}